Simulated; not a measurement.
{"formula": "Tl2PdPt3S6", "space_group": "P-3m1", "property": "band gap", "method": {"name": "HSE06, without phonons or spin–orbit coupling, but for the values that name the coupling", "program": "dft", "known_error": "In our tests on nine compounds of Pd, Pt or Ir without moments, none an oxide, fluoride or chloride, HSE06 missed the measured gap by 0.3 eV on average, either way."}, "notes": ["HSE06's band edges were sought on its k-mesh, at points where the ground state's bands lie at or near their edges, and where its own levels pointed to a narrower gap. So a place that symmetry doesn't fix is usually taken from those bands, and is only rough.", "The change that spin–orbit coupling makes to the gap is from HSE06 made self-consistent with it.", "Coordinates of k are in the reciprocal axes of the conventional cell."], "values": {"band_gap_eV": 0.81, "gap_type": "indirect, but nearly direct", "valence_top_at": "near k = (0, 0, 0.36)", "conduction_bottom_at": "near k = (0, 0.41, 0.07)", "least_direct_gap_eV": 0.84, "least_direct_gap_at": "near k = (0, 0.41, 0.07)", "band_gap_with_spin_orbit_eV": 0.71, "gap_type_with_spin_orbit": "indirect", "least_direct_gap_with_spin_orbit_eV": 0.76}, "structure": {"cell": {"a": 7.149, "c": 5.915}, "sites": [["Tl", "2d", "1/3", "2/3", 0.3795], ["Pd", "1a", 0, 0, 0], ["Pt", "3e", 0.5, 0, 0], ["S", "6i", 0.1706, 0.8294, 0.802]], "relaxed_in": "r²SCAN", "starting_structure": "a calculated one from the Open Quantum Materials Database"}, "ground_state": {"method": "r²SCAN", "program": "dft", "energy_above_hull_meV_per_atom": 25, "band_gap_eV": 0.5, "band_gap_with_spin_orbit_eV": 0.42, "magnetic_order": "none"}, "notes_on_the_results": {"notes": ["The coupling changes the ground state's gap by at most a third, and on average narrows its direct gaps by under a third of the least one, so the bands are taken not to be inverted by it."]}, "run_times": {"this_property": ["HSE06 single point with band energies, 2 runs (12 atoms): 41 s (36 k-points, bands at 7 k-points) and 52 s (80 k-points, bands at 9 k-points) on 16 vCPUs (Intel Xeon).", "HSE06 single point, 2 runs (12 atoms): 22 s (36 k-points) and 29 s (80 k-points) on 16 vCPUs (Intel Xeon).", "HSE06+SOC single point with band energies (12 atoms, 36 k-points, bands at 3 k-points): 3.3 min on 32 vCPUs (Intel Xeon).", "Together these used 2.4 vCPU-hours."]}}